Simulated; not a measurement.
{"formula": "ZnO", "space_group": "P6_3mc", "property": "a dopant's or impurity's charge states, levels and formation energy", "of": {"defect": "B on Zn's site"}, "series": ["Guests on Zn's site in ZnO (P6_3mc)", "B on Zn's site in different crystals"], "results": {"r²SCAN": {"method": {"name": "r²SCAN supercell at one k-point, searched from several starting structures in PBEsol, corrected for its size, and set against HSE06's band edges, with the energies of the states that are stable or nearly so from a larger supercell of 140 atoms", "program": "VASP 6.6.1 for the supercells and the alignment of the band edges, and our DFT code for the host's permittivities, gap in HSE06 and competing phases, with our own scripts for the search, the relaxations and the size correction", "known_error": "As it's run here, 16 levels of single donors were 0.12 eV from measured ones on average, or 39% of their mean depth. It gave no value for 4 more, which may be the harder ones. The tests of the method as it's run here weren't blind: the calculation, and our rules for which values count, were refined after results on those cases had been seen, though nothing was fitted to them. With earlier builds and no larger supercell, a blind test missed our pass mark on 20 donors, whose depths were 0.15 eV from measured ones on average (75% of the mean depth). Formation energies were checked only for 8 interstitial 3d metals in Si, and were 0.43 eV (16%) from measured ones on average, and mostly too low.", "formation_energies": "They are VASP's, all raised by 0.06 eV, which is our DFT code's difference from it on single points at a charge of +1, each with its own elements. That is because VASP's PAW files here are lighter."}, "values": {"host_band_gap_in_HSE06_eV": 2.54, "stable_charges": [1, 0], "further_charges_may_be_stable": true, "transition_levels": [{"charges": "+1/0", "rests_on": "a hydrogen-like model with r²SCAN's band mass", "above_valence_band_eV": 2.51, "below_conduction_band_eV": 0.03, "kind": "shallow donor"}], "formation_energy_with_fermi_level_at_valence_band_top_eV": {"+1": -1.48, "0": 1.03}, "formation_energy_with_fermi_level_in_mid_gap_eV": -0.21, "growth_for_these_energies": {"favours_the_defect": "most", "chemical_potentials_from_elements_at_0_K_eV": {"B": -1.73, "Zn": 0.0}, "in_equilibrium_with": ["elemental Zn", "solid Zn₄B₆O₁₃ from the Materials Project"]}}, "bader_charges": {"method": "Bader's partition of r²SCAN's density in our DFT code, on VASP's structures and spins, in units of e. They are usually much smaller than formal charges.", "by_the_cell's_charge": {"+1": {"guest": 2.41, "atom_that_it_replaces": 1.29, "nearest_neighbours": [{"element": "O", "count": 4, "mean_charge": -1.42, "in_the_perfect_crystal": -1.29}]}}}, "second_code": {"method": "Our DFT code repeated the stable states in r²SCAN as single points on VASP's structures and spins, with its own PAW files and its own energies of the elements. It then searched each for a lower electronic state, with the spin free and the atoms held. The structures, the band edges, any change in a larger supercell and any hydrogen-like estimate are taken from the first calculation, so those aren't checked.", "formation_energy_from_the_elements_in_mid_gap": {"VASP_eV": -2.0, "dft_eV": -1.94, "difference_as_percent": 2.9}, "search_by_charge": {"+1": "It found no state more than 0.05 eV lower."}}}, "HSE06": {"method": {"name": "HSE06 supercell at one k-point, with the atoms relaxed from where r²SCAN left them after a search in PBEsol, and corrected for its size, with r²SCAN's changes of energy in a larger supercell of 140 atoms", "program": "Our DFT code, after the semilocal runs in VASP 6.6.1, with our own scripts for the search, the relaxations and the size correction", "known_error": "As it's run here, 19 levels of single donors were 0.10 eV from measured ones on average, or 32% of their mean depth. It gave no value for 1 more, which may be the harder ones. The tests of the method as it's run here weren't blind: the calculation, and our rules for which values count, were refined after results on those cases had been seen, though nothing was fitted to them. With an earlier build of VASP, no larger supercell and the atoms held, a blind test missed our pass mark on 20 donors, whose depths were 0.13 eV from measured ones on average (59% of the mean depth)."}, "values": {"host_band_gap_eV": 2.54, "stable_charges": [1, 0], "further_charges_may_be_stable": true, "transition_levels": [{"charges": "+1/0", "rests_on": "a hydrogen-like model with r²SCAN's band mass", "above_valence_band_eV": 2.51, "below_conduction_band_eV": 0.03, "kind": "shallow donor"}]}}, "DD-RSH-CAM": {"method": {"name": "DD-RSH-CAM supercell at one k-point, with the atoms relaxed from where r²SCAN left them after a search in PBEsol, and corrected for its size, with r²SCAN's changes of energy in a larger supercell of 140 atoms", "program": "Our DFT code, after the semilocal runs in VASP 6.6.1, with our own scripts for the search, the relaxations and the size correction", "known_error": "As it's run here, 20 levels of single donors were 0.15 eV from measured ones on average, or 50% of their mean depth, and mostly too deep. The tests of the method as it's run here weren't blind: the calculation, and our rules for which values count, were refined after results on those cases had been seen, though nothing was fitted to them. With an earlier build of VASP, no larger supercell and the atoms held, a blind test missed our pass mark on 17 donors, whose depths were 0.19 eV from measured ones on average (79% of the mean depth)."}, "values": {"host_band_gap_eV": 3.94, "stable_charges": [1, 0], "further_charges_may_be_stable": true, "transition_levels": [{"charges": "+1/0", "rests_on": "a hydrogen-like model with r²SCAN's band mass", "above_valence_band_eV": 3.91, "below_conduction_band_eV": 0.03, "kind": "shallow donor"}]}}}, "agreement": "The functionals r²SCAN, HSE06 and DD-RSH-CAM agree that this defect can turn positive (a donor level), and that it is stable at a charge of +1 and 0. A level counts here however deep it is, and needn't dope the crystal. Further charges may be stable in each. The one level that can be compared is (+1/0): r²SCAN, HSE06 and DD-RSH-CAM make it shallow by the same hydrogen-like model, and differ by under 1% of the gap. These results aren't independent: the hybrids start from r²SCAN's structures and spins, or from each other's, and try no other charge, and r²SCAN takes HSE06's band edges.", "formation_energy_from_the_elements_in_mid_gap": {"about": "The guest comes from its element at 0 K, and any atom that it replaces returns to its own, so no compound limits their chemical potentials. The Fermi level is in the middle of HSE06's gap, and each method has its own lowest charge there. The elements have r²SCAN's structures and magnetic orders in each method, but for weak moments and moves worth under 0.05 eV, and any change that r²SCAN found in a larger supercell is added in each. Unless it's noted otherwise, the r²SCAN and rev-vdW-DF2 values are VASP's, shifted by our DFT code's difference from it on single points in r²SCAN. The HSE06 value comes from the same code and supercells as its levels, with no dispersion forces. The rev-vdW-DF2 value comes from single points in VASP on r²SCAN's structures and spins, at each charge within 0.5 eV of the lowest in r²SCAN. HSE06's and rev-vdW-DF2's formation energies haven't been checked against measurements.", "r²SCAN": {"program": "VASP, shifted towards our DFT code", "charge": 1, "energy_eV": -1.94}, "HSE06": {"program": "our DFT code", "charge": 1, "energy_eV": -2.12, "by_charge_with_fermi_level_at_valence_band_top_eV": {"+1": -3.4}}, "rev-vdW-DF2": {"program": "VASP, shifted towards our DFT code", "charge": 1, "energy_eV": -2.38}, "agreement": {"on_the_sign": "they agree", "spread_eV": 0.44, "spread_as_percent_of_the_mean_size": 20}}, "explaining_quantities": {"about": "These are for the first supercell, and the charges that came out stable, except those whose energy is only an estimate. Each functional relaxes from the last one's structure, and stops once it's predicted to gain under 8 meV more (16 in r²SCAN, after its first step), so distances may be a few hundredths of an Å off its own minimum, or still the last one's. One k-point can split bonds that should be equal, by as much as 6% for a soft centre in a narrow gap, and so a splitting of that size doesn't show a real distortion. A guest's move off its site may be false too. Orbitals are Kohn–Sham ones at the supercell's one k-point, which misses the band edges, and count from that functional's own valence-band top with no correction for the cell's charge, so they aren't transition levels. The nearest atoms needn't all be bonded.", "host_band_edges_on_r²SCAN's_structure_with_the_mean_potentials_aligned": {"r²SCAN": {"valence_band_top_eV": 0.0, "conduction_band_bottom_eV": 1.23}, "HSE06": {"valence_band_top_eV": -0.91, "conduction_band_bottom_eV": 1.63}}, "host_static_permittivity_in_r²SCAN_principal_values": [8.8, 8.8, 9.7], "r²SCAN": {"moments_and_shares": "within VASP's atomic spheres", "nearest_atoms_of_the_replaced_atom_Å": {"O": [1.97, 1.97, 1.97, 1.98]}, "by_charge": {"+1": {"no_atom_moved_in_this_functional": true, "nearest_atoms_Å": {"O": [1.53, 1.54, 1.54, 1.54]}, "guest_off_its_site_Å": 0.01, "largest_move_of_a_host_atom_Å": 0.44, "the_cell's_moment_μB": 0, "highest_filled_orbital": {"eV": -0.2, "percent_on_the_guest": 0}, "lowest_empty_orbital": {"eV": 1.98, "percent_on_the_guest": 0}}}}, "HSE06": {"moments_and_shares": "Hirshfeld's and Voronoi's, in our DFT code", "nearest_atoms_of_the_replaced_atom_Å": {"O": [1.97, 1.97, 1.97, 1.98]}, "by_charge": {"+1": {"nearest_atoms_Å": {"O": [1.52, 1.54, 1.54, 1.54]}, "guest_off_its_site_Å": 0.01, "largest_move_of_a_host_atom_Å": 0.44, "the_cell's_moment_μB": 0, "highest_filled_orbital": {"eV": -0.21, "percent_on_the_guest": 0}, "lowest_empty_orbital": {"eV": 3.27, "percent_on_the_guest": 1}}}}, "DD-RSH-CAM": {"moments_and_shares": "Hirshfeld's and Voronoi's, in our DFT code", "nearest_atoms_of_the_replaced_atom_Å": {"O": [1.97, 1.97, 1.97, 1.98]}, "by_charge": {"+1": {"nearest_atoms_Å": {"O": [1.52, 1.54, 1.54, 1.54]}, "guest_off_its_site_Å": 0.01, "largest_move_of_a_host_atom_Å": 0.45, "the_cell's_moment_μB": 0, "highest_filled_orbital": {"eV": -0.21, "percent_on_the_guest": 0}, "lowest_empty_orbital": {"eV": 4.68, "percent_on_the_guest": 1}}}}}, "structure": {"host": {"relaxed_in": "r²SCAN", "relaxed_by": "our DFT code", "cell": {"a": 3.235, "c": 5.212}, "sites": [["Zn", "2b", "1/3", "2/3", 0], ["O", "2b", "1/3", "2/3", 0.3796]], "starting_structure": "a measured one from the Crystallography Open Database"}, "defect_in_r²SCAN": {"supercell_vectors_Å": [[9.706, 0.0, 0.0], [4.853, 8.406, 0.0], [0.0, 0.0, 10.423]], "the_16_nearest_atoms_from_the_guest_by_charge_Å": {"+1": [["O", -0.02, -0.01, 1.53], ["O", 1.26, -0.73, -0.5], ["O", 0.0, 1.46, -0.5], ["O", -1.26, -0.73, -0.5], ["Zn", 1.57, -0.93, 2.5], ["Zn", -0.02, 1.82, 2.51], ["Zn", 1.55, -0.92, -2.55], ["Zn", -0.02, 1.79, -2.55], ["Zn", -1.61, -0.93, 2.51], ["Zn", -1.58, -0.92, -2.55], ["Zn", 1.61, 2.75, -0.02], ["Zn", 3.19, 0.02, -0.02], ["Zn", -3.19, 0.02, -0.02], ["Zn", -1.61, 2.75, -0.02], ["Zn", -1.58, -2.77, -0.02], ["Zn", 1.58, -2.77, -0.02]]}}}, "notes": {"on all the methods": ["Charges from +1 to −1 were calculated, in a supercell of 72 atoms whose images lie 9.7 Å apart. There, at one mean-value k-point, away from Γ, VASP relaxed 14 defect structures with PBEsol, and then, with r²SCAN, the best at each charge that the defect held. A relaxation stops, often at its first step in the second functional, once it is predicted to gain under 4 meV more in the first or 8 meV in the second (16 after its first step), and that gain is counted. One that runs out of steps may have up to 50 meV left. The size correction (after Kumagai and Oba) uses a static permittivity of 8.8 to 9.7 by axis. Of the structures in PBEsol, 4 began from random distortions, at a charge of +1. Where PBEsol left other forms near the best there, the lowest few were relaxed in r²SCAN too. That stage found no clearly lower state that is counted.", "At a charge of −1 the extra electrons spread widely from each of the search's usual starting structures that settled in PBEsol, whose conduction band lies too low. So four distorted starting structures were relaxed again at a k-point where that band lies 1.33 eV higher. None gave a settled structure with those electrons localised in the gap. A DX centre isn't ruled out.", "Only the nearest neighbours are listed, so longer bonds may be left out.", "Every value leaves out spin–orbit coupling, which in r²SCAN narrows the host's gap by 0.02 eV (2%).", "The host was relaxed with its symmetry kept. On a coarser k-mesh that both codes took, VASP's gap with the supercell's PAW files differs from our DFT code's in HSE06 by −0.058 eV (−2.3%), and in DD-RSH-CAM by −0.083 eV (−2.1%). The conduction-band bottom is set by our DFT code's gap, so depths below it from VASP's cells would change by as much against VASP's own.", "DD-RSH-CAM's share of exact exchange comes from the electronic permittivity in r²SCAN, and wasn't made self-consistent. Fitted to the screening in the random-phase approximation on r²SCAN's bands, its inverse range is 1.40 Å⁻¹.", "The search can still miss a lower structure. In 91 settled defects of a random sample, twelve further random starting structures at each charge that they held lowered the least energy at some Fermi level by over 0.1 eV in 11, in r²SCAN's first supercell. The median of those falls was 0.4 eV (17% of the gap), and the largest 1.9 eV. Counting unstable charges too, 27 of 424 states fell by over 0.1 eV. This record's values include no such further random structures.", "To scale any error here, 0.1 eV is 3.9% of this crystal's gap in HSE06. The tests and other runs of ours that the methods' notes cite mostly used earlier builds of the programs."], "on r²SCAN": ["Aligned by the mean electrostatic potential, HSE06's valence-band top lies 0.92 eV below r²SCAN's, and its conduction-band bottom 0.40 eV above r²SCAN's, whose gap is 1.23 eV with the supercell's settings. Unless it is said below, a deep level stays put while those edges move, so its depth changes by that edge's shift.", "With r²SCAN, VASP also relaxed the states that are stable or nearly so in a larger supercell, of 140 atoms whose images lie 12.4 Å apart, and corrected them likewise. That changed their energies by −0.22 eV at +1. The results include those changes, while the structures are the first cell's. Any other charge takes the change of the nearest one that was repeated. Counting from the valence-band top, the first cell alone gave (+1/0) shallow, about 0.034 eV from the conduction-band bottom by a hydrogen-like model. A still larger cell might move the formation energy by up to as much again, either way.", "The level (+1/0) is shallow: no deeper state of its electron was found by a search that began in PBEsol, and a hydrogen-like model with a calculated band mass of 0.2 free-electron masses binds it by roughly 0.034 eV.", "At a charge of +1, it has 4 O at 1.54 Å, where Zn had 4 O at 1.97 Å.", "O₂ is taken as no richer than at 1000 K and 1 bar, and all else is at 0 K. With the Fermi level less than 1.48 eV above the valence-band top its energy is below zero, so it would form until it had pushed the Fermi level back.", "HSE06 often makes so wide a gap too narrow, by a few tenths of an eV or, in the widest, by over 2 eV, so levels may lie further from one edge or both than is given, and one just inside the true gap may be missed. The edges' error also passes into the formation energies of charged states, and of those with a shallow or localised carrier.", "The chemical potentials rest on energies at 0 K in r²SCAN, by our DFT code, of the elements, the host and any competing phases, each relaxed within its symmetry and searched for lower magnetic states in small cells. Those phases were picked from lists of known and predicted crystals by earlier calculations and learned potentials' estimates, so one may have been missed. Unmeasured cells that seem to be only the host with a little of the guest weren't counted."], "on HSE06": ["Our DFT code then relaxed the perfect cell and two of the defect's structures in HSE06, on the same lattice. The perfect cell's atoms moved by up to 0.01 Å, which gained 0.00 eV, and the defect's structures were given the same moves beforehand. The valence-band top and the gap of 2.54 eV are HSE06's by our DFT code for the crystal's own cell, whose atoms were relaxed likewise, but on a k-mesh and with its symmetry kept. That hardly changed the gap.", "At each structure's end our DFT code searched for a lower electronic state, with the net spin free. The atoms were held in that search, so it can miss a state that is lower only once they have moved. For the states that count it found none more than 0.03 eV lower.", "With r²SCAN, VASP also relaxed the states that are stable or nearly so in a larger supercell, of 140 atoms whose images lie 12.4 Å apart, and corrected them likewise. That changed their energies by −0.22 eV at +1. HSE06 wasn't run in that cell, and its energies at those charges are given the same changes. Any other charge takes the change of the nearest one that was repeated.", "As the Fermi level rises through the gap, the defect's charge goes from +1 to 0. (+1/0) is shallow: no deeper state of its electron was found, and a hydrogen-like model with a calculated band mass of 0.2 free-electron masses binds it by roughly 0.034 eV. No negative state was found to be stable in the gap.", "Counting from the valence-band top, the study from r²SCAN's energies, in the same gap, has (+1/0) shallow, about 0.034 eV from the conduction-band bottom by a hydrogen-like model.", "At a charge of +1, it has 4 O at 1.54 Å, where Zn had 4 O at 1.97 Å.", "In HSE06 some of the charge is in a band at a charge of 0, so that state is left out.", "The defect's own relaxation in HSE06 gained 0.01 eV at +1.", "These further numbers aren't settled. A state at a charge of 0 isn't counted, since some of the charge is in a band. If it is counted, then by HSE06's own states, at +1 and 0, (+1/0) lies 0.41 eV inside the conduction band. The energy of so spread an electron depends on the cell. At its one k-point, the perfect crystal's lowest empty level lies 0.87 eV above the conduction-band bottom, and the electron gains up to 0.15 eV by exchange with itself.", "A shallow level's depth isn't the hybrid's own, since the model takes the mass and permittivity that the study in r²SCAN used. HSE06 often makes so wide a gap too narrow, by a few tenths of an eV or, in the widest, by over 2 eV, so levels may lie further from one edge or both than is given, and one just inside the true gap may be missed."], "on DD-RSH-CAM": ["Our DFT code then relaxed the perfect cell and two of the defect's structures in DD-RSH-CAM, on the same lattice. The perfect cell's atoms moved by up to 0.01 Å, which gained 0.01 eV, and the defect's structures were given the same moves beforehand. The valence-band top and the gap of 3.94 eV are DD-RSH-CAM's by our DFT code for the crystal's own cell, whose atoms were relaxed likewise, but on a k-mesh and with its symmetry kept. That hardly changed the gap. DD-RSH-CAM's share of exact exchange falls from 100% at short range to 23% at long range, which is the inverse of the crystal's electronic permittivity, and is half way between at 0.3 Å.", "At each structure's end our DFT code searched for a lower electronic state, with the net spin free. The atoms were held in that search, so it can miss a state that is lower only once they have moved. For the states that count it found none more than 0.03 eV lower.", "With r²SCAN, VASP also relaxed the states that are stable or nearly so in a larger supercell, of 140 atoms whose images lie 12.4 Å apart, and corrected them likewise. That changed their energies by −0.22 eV at +1. DD-RSH-CAM wasn't run in that cell, and its energies at those charges are given the same changes. Any other charge takes the change of the nearest one that was repeated.", "As the Fermi level rises through the gap, the defect's charge goes from +1 to 0. (+1/0) is shallow: no deeper state of its electron was found, and a hydrogen-like model with a calculated band mass of 0.2 free-electron masses binds it by roughly 0.034 eV. No negative state was found to be stable in the gap.", "Counting from the valence-band top, the study from r²SCAN's energies, in HSE06's gap of 2.5 eV, has (+1/0) shallow, about 0.034 eV from the conduction-band bottom by a hydrogen-like model.", "At a charge of +1, it has 4 O at 1.53 Å, where Zn had 4 O at 1.97 Å.", "In DD-RSH-CAM some of the charge is in a band at a charge of 0, so that state is left out.", "The defect's own relaxation in DD-RSH-CAM gained 0.03 eV at +1.", "These further numbers aren't settled. A state at a charge of 0 isn't counted, since some of the charge is in a band. If it is counted, then by DD-RSH-CAM's own states, at +1 and 0, (+1/0) lies 0.12 eV inside the conduction band. The energy of so spread an electron depends on the cell. At its one k-point, the perfect crystal's lowest empty level lies 0.88 eV above the conduction-band bottom, and the electron gains up to 0.43 eV by exchange with itself.", "A shallow level's depth isn't the hybrid's own, since the model takes the mass and permittivity that the study in r²SCAN used. In our tests on oxides of Zn, Cd or main-group metals, DD-RSH-CAM's gap was usually wider than the measured one, in nine of them by 0.7 eV on average. So this gap may be too wide, and levels may lie nearer one edge or both than is given."]}, "run_times": ["HSE06 single point, with a search for lower states, in our DFT code (72 atoms): 211 s on 8 vCPUs (AMD EPYC).", "HSE06 relaxation, with a search for lower states, in our DFT code (72 atoms): 136 s on 8 vCPUs (AMD EPYC).", "HSE06 band edges of the host in our DFT code (4 atoms): 7 s on 16 vCPUs (AMD EPYC).", "HSE06 relaxation of the host's own cell in our DFT code (4 atoms): 24 s on 8 vCPUs (Intel Xeon).", "HSE06 band edges of the host in our DFT code (4 atoms): 31 s on 8 vCPUs (Intel Xeon).", "HSE06 relaxation, with a search for lower states, in our DFT code (72 atoms): 17 s on one H200.", "HSE06 relaxation, with a search for lower states, in our DFT code (72 atoms): 21 s on one H100.", "DD-RSH-CAM single point, with a search for lower states, in our DFT code (72 atoms): 329 s on 8 vCPUs (AMD EPYC).", "DD-RSH-CAM relaxation, with a search for lower states, in our DFT code (72 atoms): 205 s on 8 vCPUs (AMD EPYC).", "DD-RSH-CAM band edges of the host in our DFT code (4 atoms): 9 s on 16 vCPUs (AMD EPYC).", "DD-RSH-CAM relaxation of the host's own cell in our DFT code (4 atoms): 46 s on 8 vCPUs (Intel Xeon).", "DD-RSH-CAM band edges of the host in our DFT code (4 atoms): 44 s on 8 vCPUs (Intel Xeon).", "DD-RSH-CAM relaxation, with a search for lower states, in our DFT code (72 atoms): 22 s on one H100.", "DD-RSH-CAM relaxation, with a search for lower states, in our DFT code (72 atoms): 25 s on one H200.", "HSE06 single point of a reference in our DFT code, 2 runs (2 to 12 atoms): 20 to 28 s each on 8 vCPUs (AMD EPYC).", "r²SCAN single point, with a search for lower states, in our DFT code, 2 runs (72 atoms): 29 to 53 s each on 8 vCPUs (AMD EPYC).", "r²SCAN single point of a reference in our DFT code, 2 runs (2 to 12 atoms): 4 to 6 s each on 8 vCPUs (AMD EPYC)."]}